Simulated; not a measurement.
{"formula": "PdAuTe4", "space_group": "P2/m", "property": "optical response and colour of a metal", "method": {"name": "r²SCAN+rVV10", "program": "dft", "known_error": "In our tests on 21 metals, its reflectance near 633 nm missed the measured one by 4 percentage points in the median, but by 19 to 28 in copper, TiN and AuAl₂, and in an earlier test by 38 in VN."}, "notes": ["The spectrum is that of independent particles, without local fields or spin–orbit coupling. The free electrons' damping isn't calculated, but taken as 0.1 eV. The transitions between bands are smeared by 0.1 eV, and their lifetimes, which would smooth peaks and dips, are left out.", "A reflectance is a flat surface's at normal incidence, and the colour is that of its mirror reflection in daylight. They and ε are means over polarisations. The film is free-standing and has that mean ε, and the sunlight is AM1.5G. The sphere is far smaller than the wavelength, and a value for a range is a mean over photon energy.", "The lowest plasmon is taken as the first energy at which ε₁ rises through zero with an ε₂ under 2, or under 5 if that zero is sharp. The strongest peak of energy loss can lie far higher. Over 8 eV ε₁ often grazes zero, so the plasmon can be many eV wide, and another zero could have counted. Its energy hasn't been tested against measurement."], "structure": {"cell": {"a": 5.174, "b": 4.092, "c": 7.32, "beta": 89.75}, "sites": [["Pd", "1a", 0, 0, 0], ["Au", "1f", 0, 0.5, 0.5], ["Te", "2m", 0.2536, 0, 0.6723], ["Te", "2n", 0.294, 0.5, 0.1332]], "relaxed_in": "r²SCAN+rVV10", "starting_structure": "a calculated one, made by putting other elements into a structure from the Materials Project or the Crystallography Open Database and relaxing it with the learned potential PET-OMat"}, "values": {"unscreened_plasma_energy_of_free_electrons_eV": 4.85, "least_unscreened_plasma_energy_over_polarisations_eV": 4.43, "polarisation_of_plasmon_and_onset": "in the direction in which the crystal conducts best", "lowest_plasmon_eV": 17.32, "interband_onset_eV": null, "reflectance_percent": {"450 nm": 68, "550 nm": 72, "633 nm": 73, "650 nm": 73}, "permittivity_at_633_nm": {"ε1": -18, "ε2": 25}, "interband_ε2": {"0.5 eV": 68, "0.75 eV": 62, "1 eV": 45, "1.25 eV": 39, "1.5 eV": 36, "2 eV": 23, "3 eV": 8.0, "5 eV": 4.6}, "plasmonic_quality_−ε1/ε2_at_633_nm": 0.72, "colour_CIELAB": {"L*": 88, "a*": 0, "b*": 3, "C*": 3}, "sunlight_absorbed_by_an_opaque_piece_percent": 30, "daylight_through_a_10_nm_film_percent": 20, "width_of_hyperbolic_range_eV": 0.0, "absorption_of_a_small_sphere_in_water_um2_per_um3": {"400 to 700 nm": 16, "700 to 1350 nm": 3.2}, "mean_interband_ε2_from_800_to_2500_nm": 49}, "ground_state": {"method": "r²SCAN+rVV10", "program": "dft", "energy_above_hull_meV_per_atom": 3, "magnetic_order": "none"}, "notes_on_the_results": {"notes": ["The free electrons' plasma energy is 4.85 eV (5.2 at 28° from a, 4.9 along b and 4.4 at 29° from c). The plasmon is given for light polarised in the direction in which the crystal conducts best. That polarisation's ε₁ first rises through zero at 7.56 eV, but with an ε₂ of 3.2 that is too damped to count as a plasmon. With such a loss a zero counts only if its width is under a fifth of its energy, and this one's width is 3.00 eV. The lowest zero that is sharp, or has little loss, is the plasmon at 17.32 eV.", "For light polarised in the direction in which the crystal conducts best, the ε₂ of the transitions between bands is already over 1 at 0.3 eV, the lowest energy that is looked at, so no onset is given. A clear window, in which it stays under 1 just above the plasmon, is looked for only where the plasmon lies under 5 eV.", "At 633 nm, depending on the polarisation, the reflectance runs from 71 to 75%, a contrast of 3 points by the unrounded values.", "The absorption of a small sphere of it in water has no strong, clear peak between 0.5 and 5 eV, but rises to 99 μm² per μm³ by 5 eV. The sphere's plasmon needs ε₁ near −3.5 and a small ε₂.", "From 5.80 eV to 8 eV, the highest that is looked at, ε₁ is negative for one polarisation and positive for another, and that is the widest of several such stretches. But to count as hyperbolic it has to be larger in size than ε₂ in both, and no such range is 0.05 eV wide. Within that stretch it comes nearest at 7.60 eV, where ε is −1.3 + 4.4i along b and 0.52 + 3.6i nearly perpendicular to the bc plane."]}, "run_times": {"this_property": ["r²SCAN+rVV10 single point with independent-particle optics (6 atoms, 378 k-points, 189-point k-mesh for the optics, 101 bands, k·p interpolation between the k-points): 69 s on 4 vCPUs (AMD EPYC)."]}}